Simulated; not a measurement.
{"material": "amorphous SiO₂/largely crystalline HfO₂ with an oxide layer of Ga, at 3.6×10¹⁴ cations/cm²", "family": "thinner and thicker dipole layers between amorphous silica and largely crystalline hafnia", "design": {"dopant": "Ga", "codopant": null, "share": 50, "cations": 4}, "added_cations_1e14_per_cm2": {"Ga": 3.63}, "method": "Learned potentials made this structure. NEP89 quenched the two films, and PET-MAD relaxed them, and then, with every mass set to 25 u, melted the middle of the stack at 5000 K, held it at 3200 K for 4.5 ps, cooled it to 1400 K in 9 ps and then to 100 K, and relaxed it. r²SCAN at 500 eV (PAW, Γ point, dipole correction) then relaxed it for up to 12 steps, towards 0.12 eV/Å. Atoms tagged 0 stayed where the potentials put them, and those tagged 2 moved as one body. The undoped stacks' and crystalline oxides' values were calculated beforehand in the DFT code, with the same PAW files. A threshold shift is the vacuum step of a blank, which is the same stack with a layer of HfO₂, less this stack's. The blank's layer has as many cations as this one. What HSE06 adds to the blank is taken from a blank with eight. No cell was tested for whether bonds still join the silica to the hafnia.", "check_against_measurements": "At this dose the method failed its check. With La, Al and Y, mean shifts from the blank were 0.165 V off, where predicting no shift gives 0.166, though the three came out in the measured order. From the stack with no layer, which wasn't the check's zero, they were 0.05 V off. The measured values were interpolated or scaled from other doses, and the other elements and quantities are unchecked at this one. No measured shift was compared for Ga.", "limits": "There is no silicon channel, gate metal or fixed charge, and the layer was put at the interface by hand. The potentials have no explicit long-range electrostatics. PET-MAD's energies favour large dipoles more than r²SCAN's do, so it probably exaggerates differences between layers. The slab's free faces can set its gap. The melt's height is fixed by an assumed volume for each oxide, which the added thickness mostly repeats.", "note": "This is one small glass. Its step scatters from glass to glass by 0.6 to 1.2 V, depending on the layer, so only the mean of many is a prediction. A state's shares are as the DFT code divides it among the atoms, and another division would give other shares.", "zero_of_the_shifts": "The blank only adds HfO₂ to HfO₂, which should shift nothing, yet its vacuum step lies 0.21 ± 0.05 V from that of the stack with no layer, for an unknown cause. So the zero of these shifts is unsure by about that much, and those from the blank were mostly more negative than the measured ones.", "threshold_shift_of_all_cells_V": {"mean": 0.1, "standard_error": 0.074, "cells": 126, "mean_from_the_stack_with_no_layer": 0.311}, "r2SCAN": {"vacuum_step_hafnia_less_silica_eV": -1.325, "slab_gap_eV": 4.255, "highest_filled_state_shares": {"Si": 0.0, "O": 0.95, "Hf": 0.04, "Ga": 0.0}, "lowest_empty_state_shares": {"Si": 0.0, "O": 0.4, "Hf": 0.57, "Ga": 0.02}, "threshold_shift_V": -0.276, "largest_force_left_eV_per_angstrom": 0.115, "dopants": {"Ga": {"effective_coordination_number": 4.34, "oxygen_bond_angstrom": 1.871, "share_of_its_oxygens_on_Si": 0.41, "share_of_its_oxygens_on_Hf": 0.76}}, "Si_O_Si_bridges": 39, "oxygens_on_one_Si": 17, "O_O_bonds": 0}, "structure_from_the_learned_potentials": {"cell_angstrom": [10.5, 10.5, 27.0], "elements": "Si Si O O Si O O Si O Si Si Si O O O O Si Si O O O O Si O O O O O Si O Si O O O O O Si O Si O Si O O O O O O O O O Si O Si Si Si Si O Si O O O O O Si Si O O O O O O Si O O O O O O Hf O O O O O Hf O O Hf O Hf O O Hf O O O Hf Hf O Hf Hf O O Hf O O O O Hf Hf O Hf Hf Hf O O O O Hf O O O O O O O Hf O Hf Hf O O Hf O O O O Hf Hf Hf O Hf O O Ga O Ga O O O O Ga Ga O", "tags": "1001111011100101110100101010010110101001110001111110100011100001001110101122122121122222211111211212222112122221212111122211111121222121212111221111111111", "positions_angstrom": [[6.272, 4.098, 13.556], [10.06, 7.42, 6.255], [2.42, 7.739, 7.393], [3.608, 8.086, 9.734], [1.782, 0.55, 16.893], [0.724, 3.47, 9.418], [5.53, 6.317, 10.358], [6.4, 3.985, 6.801], [5.557, 10.491, 13.65], [2.584, 0.983, 12.088], [1.337, 3.497, 13.318], [7.18, 6.887, 5.949], [9.618, 8.591, 7.307], [2.524, 10.018, 12.854], [2.889, 2.609, 8.318], [0.435, 9.514, 9.694], [0.063, 4.312, 10.594], [7.862, 3.628, 9.45], [6.654, 5.325, 5.859], [0.647, 5.83, 10.738], [2.307, 5.9, 5.598], [6.117, 7.909, 5.218], [5.354, 4.772, 10.784], [0.992, 3.598, 6.792], [4.074, 4.212, 9.989], [8.722, 7.001, 5.389], [9.332, 7.755, 10.911], [6.251, 1.048, 8.365], [8.091, 9.01, 7.672], [6.573, 3.779, 10.435], [3.432, 8.661, 8.244], [1.894, 0.819, 10.624], [4.022, 1.559, 11.749], [0.709, 1.144, 8.239], [0.878, 8.24, 12.006], [4.889, 4.062, 7.371], [10.406, 6.838, 11.733], [2.571, 5.163, 8.072], [4.986, 8.916, 5.843], [9.982, 6.295, 13.158], [1.528, 0.133, 9.203], [9.565, 10.158, 12.14], [0.806, 8.001, 5.351], [0.138, 6.085, 7.016], [6.625, 2.439, 6.22], [6.866, 0.712, 11.027], [8.334, 2.068, 9.362], [5.464, 8.698, 11.501], [0.292, 3.681, 12.062], [9.011, 4.485, 10.184], [4.553, 7.516, 10.921], [2.778, 10.134, 8.236], [10.131, 9.166, 11.03], [1.266, 2.675, 8.126], [3.678, 4.028, 8.438], [6.469, 0.862, 6.741], [5.221, 4.706, 12.427], [1.596, 8.842, 13.427], [6.167, 2.471, 13.573], [7.447, 4.266, 8.001], [7.717, 10.283, 6.684], [4.834, 8.659, 7.449], [3.55, 8.438, 5.157], [7.364, 0.738, 9.52], [1.484, 5.181, 6.846], [7.299, 7.582, 7.434], [1.796, 1.959, 13.112], [8.025, 9.76, 9.146], [0.453, 3.801, 14.672], [5.354, 0.035, 5.816], [3.671, 6.904, 12.133], [2.321, 7.546, 5.779], [5.54, 4.682, 14.905], [8.454, 3.611, 15.788], [3.785, 4.253, 21.792], [6.23, 7.747, 21.84], [8.223, 0.734, 18.168], [6.55, 5.995, 20.028], [7.667, 0.747, 20.308], [5.857, 9.756, 16.236], [3.829, 5.992, 19.832], [2.56, 9.671, 16.336], [2.937, 6.111, 15.997], [9.084, 9.495, 19.831], [7.668, 4.246, 20.314], [9.038, 7.748, 21.789], [3.784, 0.748, 21.783], [2.419, 7.744, 20.31], [6.226, 0.743, 21.833], [3.961, 5.997, 17.733], [0.274, 0.133, 17.27], [8.132, 0.839, 14.877], [8.961, 9.786, 14.12], [8.596, 8.928, 16.006], [9.032, 0.749, 21.784], [6.618, 2.461, 16.901], [9.327, 5.048, 14.608], [10.332, 5.995, 21.417], [2.676, 7.689, 18.098], [2.419, 4.246, 20.314], [5.084, 9.493, 21.412], [6.549, 2.497, 20.026], [1.304, 9.496, 20.03], [3.749, 6.056, 13.936], [2.308, 7.64, 14.236], [6.229, 4.242, 21.843], [7.826, 6.062, 16.074], [9.078, 2.5, 19.832], [5.081, 5.994, 21.419], [2.416, 0.747, 20.312], [3.828, 2.503, 19.833], [9.278, 6.128, 17.678], [7.67, 7.745, 20.313], [4.678, 2.38, 17.826], [1.3, 5.995, 20.023], [10.308, 4.034, 17.667], [0.008, 6.199, 15.968], [7.93, 7.718, 18.146], [8.692, 2.649, 17.578], [9.036, 4.253, 21.79], [3.832, 9.493, 19.827], [1.299, 2.496, 20.022], [2.753, 0.764, 18.201], [7.753, 4.662, 13.387], [2.671, 4.198, 18.021], [2.562, 4.542, 13.417], [1.53, 7.648, 16.316], [1.646, 1.97, 16.16], [10.331, 9.494, 21.419], [6.777, 7.921, 15.992], [0.98, 7.743, 21.839], [0.975, 0.747, 21.841], [5.081, 2.496, 21.418], [4.343, 1.665, 16.051], [0.979, 4.243, 21.84], [7.87, 4.399, 18.218], [3.788, 7.746, 21.782], [9.259, 9.482, 17.789], [10.33, 2.496, 21.416], [6.14, 1.074, 15.315], [5.31, 0.62, 18.423], [4.308, 9.588, 17.692], [6.555, 9.494, 20.02], [9.078, 5.997, 19.831], [6.729, 4.411, 16.444], [5.262, 4.486, 17.622], [5.676, 1.183, 12.243], [0.433, 9.21, 14.51], [0.046, 7.819, 17.799], [5.217, 7.6, 17.405], [5.254, 7.446, 14.531], [5.791, 8.708, 13.254], [1.352, 3.624, 16.817], [7.501, 8.454, 13.904]]}, "structure_after_r2SCAN": {"cell_angstrom": [10.5, 10.5, 27.0], "elements": "Si Si O O Si O O Si O Si Si Si O O O O Si Si O O O O Si O O O O O Si O Si O O O O O Si O Si O Si O O O O O O O O O Si O Si Si Si Si O Si O O O O O Si Si O O O O O O Si O O O O O O Hf O O O O O Hf O O Hf O Hf O O Hf O O O Hf Hf O Hf Hf O O Hf O O O O Hf Hf O Hf Hf Hf O O O O Hf O O O O O O O Hf O Hf Hf O O Hf O O O O Hf Hf Hf O Hf O O Ga O Ga O O O O Ga Ga O", "tags": "1001111011100101110100101010010110101001110001111110100011100001001110101122122121122222211111211212222112122221212111122211111121222121212111221111111111", "positions_angstrom": [[6.404, 4.035, 13.448], [10.06, 7.42, 6.255], [2.42, 7.739, 7.393], [3.637, 8.064, 9.707], [1.952, 0.386, 16.693], [0.741, 3.416, 9.454], [5.604, 6.252, 10.207], [6.4, 3.985, 6.801], [5.671, 10.4, 13.52], [2.673, 0.918, 12.004], [1.49, 3.442, 13.242], [7.18, 6.887, 5.949], [9.618, 8.591, 7.307], [2.656, 9.949, 12.75], [2.889, 2.609, 8.318], [0.464, 9.463, 9.598], [0.078, 4.263, 10.612], [7.892, 3.596, 9.422], [6.654, 5.325, 5.859], [0.706, 5.764, 10.684], [2.307, 5.9, 5.598], [6.117, 7.909, 5.218], [5.404, 4.734, 10.716], [0.992, 3.598, 6.792], [4.078, 4.192, 9.988], [8.722, 7.001, 5.389], [9.396, 7.706, 10.836], [6.251, 1.048, 8.365], [8.091, 9.01, 7.672], [6.586, 3.689, 10.383], [3.432, 8.661, 8.244], [1.89, 0.777, 10.593], [4.098, 1.49, 11.621], [0.709, 1.144, 8.239], [0.973, 8.195, 11.884], [4.889, 4.062, 7.371], [10.483, 6.803, 11.66], [2.571, 5.163, 8.072], [4.986, 8.916, 5.843], [10.083, 6.29, 13.084], [1.526, 0.12, 9.171], [9.661, 10.124, 12.042], [0.806, 8.001, 5.351], [0.138, 6.085, 7.016], [6.625, 2.439, 6.22], [6.983, 0.724, 10.994], [8.391, 2.053, 9.265], [5.623, 8.629, 11.336], [0.3, 3.674, 12.112], [9.027, 4.437, 10.197], [4.662, 7.467, 10.804], [2.778, 10.134, 8.236], [10.193, 9.118, 10.95], [1.266, 2.675, 8.126], [3.678, 4.028, 8.438], [6.469, 0.862, 6.741], [5.329, 4.698, 12.361], [1.732, 8.762, 13.303], [6.273, 2.411, 13.473], [7.447, 4.266, 8.001], [7.717, 10.283, 6.684], [4.834, 8.659, 7.449], [3.55, 8.438, 5.157], [7.41, 0.74, 9.48], [1.484, 5.181, 6.846], [7.299, 7.582, 7.434], [1.896, 1.9, 13.023], [8.049, 9.749, 9.136], [0.708, 3.763, 14.656], [5.354, 0.035, 5.816], [3.798, 6.858, 12.013], [2.321, 7.546, 5.779], [5.703, 4.606, 14.812], [8.613, 3.462, 15.587], [3.924, 4.09, 21.597], [6.369, 7.584, 21.645], [8.391, 0.578, 17.971], [6.689, 5.832, 19.833], [7.806, 0.584, 20.113], [6.044, 9.617, 16.087], [3.968, 5.829, 19.636], [2.753, 9.519, 16.144], [3.073, 5.982, 15.805], [9.223, 9.332, 19.636], [7.806, 4.083, 20.119], [9.177, 7.584, 21.594], [3.923, 0.585, 21.588], [2.558, 7.581, 20.114], [6.364, 0.58, 21.638], [4.098, 5.84, 17.543], [0.459, -0.082, 17.071], [8.295, 0.737, 14.809], [9.106, 9.701, 14.017], [8.771, 8.75, 15.834], [9.171, 0.586, 21.589], [6.768, 2.328, 16.747], [9.455, 4.938, 14.458], [10.471, 5.832, 21.222], [2.815, 7.522, 17.919], [2.558, 4.083, 20.119], [5.222, 9.33, 21.216], [6.688, 2.334, 19.83], [1.443, 9.333, 19.835], [3.904, 5.981, 13.793], [2.434, 7.538, 14.077], [6.368, 4.079, 21.648], [8.001, 5.912, 15.885], [9.216, 2.337, 19.636], [5.22, 5.831, 21.224], [2.554, 0.584, 20.117], [3.967, 2.34, 19.638], [9.441, 5.978, 17.512], [7.809, 7.582, 20.118], [4.814, 2.258, 17.664], [1.438, 5.832, 19.827], [10.461, 3.872, 17.481], [0.153, 6.077, 15.815], [8.074, 7.562, 17.957], [8.861, 2.492, 17.374], [9.175, 4.09, 21.594], [3.97, 9.33, 19.632], [1.437, 2.333, 19.827], [2.9, 0.603, 18.015], [7.88, 4.584, 13.224], [2.811, 4.038, 17.789], [2.718, 4.466, 13.226], [1.662, 7.515, 16.16], [1.774, 1.799, 15.975], [10.47, 9.332, 21.224], [6.932, 7.778, 15.819], [1.119, 7.58, 21.644], [1.114, 0.584, 21.646], [5.22, 2.333, 21.223], [4.482, 1.519, 15.901], [1.118, 4.08, 21.644], [8.024, 4.247, 18.022], [3.927, 7.583, 21.587], [9.419, 9.327, 17.61], [10.468, 2.333, 21.221], [6.286, 0.947, 15.191], [5.453, 0.485, 18.248], [4.476, 9.452, 17.512], [6.694, 9.331, 19.825], [9.217, 5.834, 19.636], [6.894, 4.274, 16.319], [5.417, 4.348, 17.491], [5.739, 1.146, 12.165], [0.58, 9.128, 14.386], [0.198, 7.661, 17.672], [5.36, 7.436, 17.202], [5.413, 7.35, 14.345], [5.952, 8.634, 13.09], [1.481, 3.498, 16.545], [7.649, 8.382, 13.738]]}, "run_times": ["melt and quench of 2 cells with the learned potential PET-MAD, 64 runs (154 atoms): 1,950 to 4,652 s each on 4 vCPUs (AMD EPYC, Intel Xeon).", "r²SCAN relaxation, 128 runs (154 atoms): 86 to 663 s each on 16 vCPUs (AMD EPYC, Intel Xeon).", "HSE06 single point, 4 runs (154 atoms): 330 to 685 s each on 16 vCPUs (AMD EPYC, Intel Xeon)."]}